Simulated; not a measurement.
{"formula": "Ti2Ni9As", "space_group": "P4/mmm", "property": "Bader charges", "method": {"name": "r²SCAN, with Bader's analysis of the density", "program": "our DFT code", "known_error": "In our tests on over 100 crystals, our DFT code's and VASP's mean charges of an element differed by 0.01 e in the median, and by about 0.3 e at most, in perchlorates, where our DFT code's match a calculation with all the electrons."}, "notes": ["Sites are numbered by element in the order of the structure's list, and are given only where an element's atoms differ by 0.05 e or more.", "A Bader charge is not an oxidation state: in a salt it's usually smaller, and in an alloy it also counts how the atoms share the space.", "Our own script averages the atoms' charges, and gives any maximum of the density on a bond between two like atoms of a non-metal or metalloid to those atoms.", "Electrons between the atoms, as in an electride, count as an atom's unless the density has a maximum there."], "structure": {"cell": {"a": 3.562, "c": 10.706}, "sites": [["Ti", "2g", 0, 0, 0.3339], ["Ni", "1c", 0.5, 0.5, 0], ["Ni", "2e", 0, 0.5, 0.5], ["Ni", "2h", 0.5, 0.5, 0.3321], ["Ni", "4i", 0, 0.5, 0.1663], ["As", "1a", 0, 0, 0]], "relaxed_in": "r²SCAN", "starting_structure": "a calculated one from the Alexandria database"}, "values": {"mean_charges_e": {"Ti": 1.46, "Ni": -0.3, "As": -0.22}, "charges_of_unlike_sites_e": {"Ni1": 0.04, "Ni2": -0.49, "Ni3": -0.46, "Ni4": -0.21}, "mean_basin_volumes_Å3": {"Ti": 8.8, "Ni": 11.6, "As": 14.2}}, "ground_state": {"method": "r²SCAN", "program": "our DFT code", "energy_above_hull_meV_per_atom": 26, "magnetic_order": "none"}, "run_times": {"this_property": ["Our DFT code, r²SCAN single point with Bader charges (12 atoms, 726 k-points): 52 s on 4 vCPUs (AMD EPYC)."]}}